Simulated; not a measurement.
{"formula": "BiMg2VO6", "space_group": "Pnma", "property": "relaxed structure and ground state", "method": {"name": "PBE+D3", "program": "dft", "in_general": "The crystal is relaxed with density functional theory in a plane-wave PAW code, using PBE+D3, with spin. That is PBE, a GGA functional, with the D3(BJ) correction for dispersion forces. DFT starts from a learned potential's guess (PET-MAD or PET-OMat) where that lies near the starting structure, and from the starting structure too where the guess goes far. A few collinear magnetic orders are tried wherever a moment survives, and the relaxation keeps the starting symmetry unless such an order lowers it. All this is at 0 K, for perfectly ordered crystals, without zero-point energy, spin–orbit coupling or a Hubbard U.", "caveats": ["Spin–orbit coupling, which is left out, may narrow this gap. In our tests on 266 insulators with bismuth, pooled over methods from PBE and r²SCAN to hybrids and G₀W₀, it took 0.45 eV off the gap in the median, and up to 1.7."]}, "structure": {"cell": {"a": 12.21, "b": 5.472, "c": 7.936}, "sites": [["Bi", "4c", 0.0939, 0.25, 0.0142], ["Mg", "4c", 0.4055, 0.25, 0.1868], ["Mg", "4c", 0.4167, 0.25, 0.8002], ["V", "4c", 0.1979, 0.25, 0.4772], ["O", "4c", 0.2553, 0.25, 0.2826], ["O", "4c", 0.2955, 0.25, 0.6292], ["O", "8d", 0.0083, 0.503, 0.8287], ["O", "8d", 0.1167, 0.5091, 0.4923]], "relaxed_in": "PBE+D3", "starting_structure": "a calculated one from the Materials Project", "before_relaxation": {"space_group": "Pnma", "cell": {"a": 12.492, "b": 5.525, "c": 8.015}, "sites": [["Bi", "4c", 0.0907, 0.25, 0.0127], ["Mg", "4c", 0.4052, 0.25, 0.1878], ["Mg", "4c", 0.4153, 0.25, 0.8012], ["V", "4c", 0.1984, 0.25, 0.4813], ["O", "4c", 0.2592, 0.25, 0.2892], ["O", "4c", 0.2935, 0.25, 0.6366], ["O", "8d", 0.0074, 0.5021, 0.8287], ["O", "8d", 0.1173, 0.5103, 0.4934]]}}, "values": {"volume_Å3_per_atom": 13.25, "density_g_per_cm3": 5.07, "formation_energy_eV_per_atom": -2.32, "band_gap_eV": 3.28, "least_direct_gap_eV": 3.3, "magnetic_order": "none"}, "notes_on_the_results": {"notes": ["Relaxed BiMg₂VO₆: space group Pnma, 40 atoms in the primitive cell, 13.25 Å³ per atom, 5.07 g/cm³", "Neighbours: Bi has 5 O (2 at 2.22, 2 at 2.28 and 1 at 2.90 Å) [2 more O at 3.18 Å]. Mg1 and Mg2 have 5 O at 1.99 to 2.06 Å [MgO₅ square pyramid]. V has 4 O (2 at 1.70 and 2 at 1.73 Å) [VO₄ tetrahedron]. O1 has 1 V at 1.70 Å, 1 Mg at 1.99 Å and 1 Bi at 2.90 Å. O2 has 1 V at 1.70 Å and 1 Mg at 2.01 Å. O3 has 2 Mg at 2.05 Å and 2 Bi at 2.22 and 2.28 Å. O4 has 1 V at 1.73 Å and 2 Mg at 2.05 and 2.06 Å. The shortest Mg–Mg distance is 3.07 Å, Bi–Mg 3.30 Å, Mg–V 3.38 Å, Bi–Bi 3.58 Å and Bi–V 3.75 Å.", "Formation energy: −2.320 eV per atom, from rhombohedral Bi (space group R-3m), hcp Mg (space group P6_3/mmc), bcc V (space group Im-3m) and O₂ molecules.", "Magnetism: no moments survive from a start with parallel spins.", "Band gap (PBE+D3): 3.28 eV, indirect, from Γ to a point near k = (0, 0, 0.46). The least direct gap is 3.30 eV, at a point near k = (0, 0, 0.42). Spin–orbit coupling, which is left out, may narrow this gap. In our tests on 266 insulators with bismuth, pooled over methods from PBE and r²SCAN to hybrids and G₀W₀, it took 0.45 eV off the gap in the median, and up to 1.7. Here k is in the reciprocal axes of the conventional cell."]}, "run_times": {"this_calculation": ["The learned potential PET-OMat, first guess at the structure, which DFT may not use (40 atoms): 9 s on 4 vCPUs (AMD EPYC).", "PBE+D3 single point (40 atoms, 24 k-points, spin-polarised): 36 s on 4 vCPUs (AMD EPYC).", "PBE+D3 single point (40 atoms, 105 k-points): 13 s on 16 vCPUs (AMD EPYC).", "PBE+D3 relaxation (40 atoms, 24 k-points, 6 steps): 11 s on 16 vCPUs (AMD EPYC).", "PBE+D3 single point with band energies, 3 runs (40 atoms, 24 k-points): from 9 s (bands at 15 k-points) to 14 s (bands at 17 k-points) on 16 vCPUs, summing to 37 s.", "s-dftd3, D3 dispersion energies at several volumes (40 atoms): 1 s on 4 vCPUs (AMD EPYC).", "Together these used 19 vCPU-minutes."]}}